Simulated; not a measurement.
{"formula": "MnCoGa2", "space_group": "I4/mmm", "property": "orbital make-up of the electronic states", "method": {"name": "r²SCAN, with Löwdin's projections of the states", "program": "our DFT code", "known_error": "In our tests on 61 crystals, our DFT code and VASP agreed within 0.05 eV on a centre and 1 point on a share nine times in ten, but another choice of orbitals often changes a share by 10 to 60% of itself, and typically moves a centre by 0.1 eV, or by 0.3 for an early metal's d and 0.7 for a metal's p."}, "notes": ["Our DFT code projects the states on free atoms' orbitals, made orthogonal by Löwdin's method, and our own script averages over energy, so counts and shares are approximate.", "A shell's centre is the mean energy of the middle 80% of its filled states, over all its element's atoms, and its marks are the means around their 10% and 90% points. Its count includes its share of the bonds, so a formally empty shell has one too.", "Energies are from the Fermi level, and states are counted down to −12 eV, or −17 for Ga 4s and Ga 4p. A shell may have gaps between its marks, so its centre is a mean and needn't be a level. Weight in a distant band can pull a mark far out, and the centre too.", "Densities of states are of both spins, and are converged to about 5%, except beside narrow peaks and in dips. Those at the Fermi level are averaged over about 0.1 eV, so beside a steep edge they take in its tail.", "The rest of the states lies in shells that aren't named, such as most elements' outer s, or in no orbital, as between the atoms. Most metals' empty p shells aren't projected on, so their neighbours' counts and shares take in part of that weight.", "The remaining notes are on the crystal's structure and ground state.", "r²SCAN puts the magnetic metals Cr, Fe and Co too low in energy beside many of their compounds, so one that has been made can seem unstable, most of all where that element is among its competing phases.", "r²SCAN can give a metal moments that are too large, or that the real one lacks, and can choose the wrong order."], "structure": {"cell": {"a": 3.804, "c": 7.228}, "sites": [["Mn", "2a", 0, 0, 0], ["Co", "2b", 0, 0, 0.5], ["Ga", "4d", 0, 0.5, 0.25]], "relaxed_in": "r²SCAN", "starting_structure": "a calculated one from the Alexandria database"}, "values": {"filled_shells": {"Mn 3d": {"electrons_per_atom": 5.7, "centre_eV": -2.87, "lower_mark_eV": -4.8, "upper_mark_eV": -1.1}, "Co 3d": {"electrons_per_atom": 7.9, "centre_eV": -2.1, "lower_mark_eV": -3.9, "upper_mark_eV": -0.7}, "Ga 4s": {"electrons_per_atom": 1.1, "centre_eV": -7.58, "lower_mark_eV": -10.8, "upper_mark_eV": -3.3}, "Ga 4p": {"electrons_per_atom": 2.5, "centre_eV": -4.27, "lower_mark_eV": -9.0, "upper_mark_eV": -1.0}}, "states_at_the_fermi_level_per_eV_per_atom": 0.28, "mean_states_per_eV_per_atom_in_ranges_from_the_fermi_level": {"−1.5 to 0 eV": 0.72, "−0.3 to 0 eV": 0.37, "0 to 0.3 eV": 0.29, "0 to 1.5 eV": 0.55}, "shares_at_the_fermi_level_percent": {"Co 3d": 40, "Mn 3d": 28, "Ga 4p": 23, "Ga 4s": 3, "the rest": 6}, "states_at_the_fermi_level_per_eV_per_atom_of_its_element": {"Mn 3d": 0.31, "Co 3d": 0.45, "Ga 4s": 0.015, "Ga 4p": 0.13}}, "ground_state": {"method": "r²SCAN", "program": "our DFT code", "energy_above_hull_meV_per_atom": 50, "magnetic_order": "antiferromagnetic"}, "notes_on_the_results": {"notes": ["Within 1.5 eV of the Fermi level the density of states, per eV and atom and averaged over about 0.1 eV, is highest (1.42) at the lower end of that range. Within 1.5 eV of the Fermi level it is lowest (0.28) at the Fermi level.", "The remaining notes are on the crystal's structure and ground state.", "The crystal's relaxation began in space group Fmmm with 4 atoms in the primitive cell, and ended within 0.03 Å of the higher symmetry of space group I4/mmm."]}, "run_times": {"this_property": ["Our DFT code, r²SCAN single point with density of states (8 atoms, 405 k-points, 2,601-point k-mesh for the density of states, spin-polarised): 15 s on 16 vCPUs (AMD EPYC)."]}}